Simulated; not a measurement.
{"material": "amorphous Al₆₉La₂₆Si₅ oxide", "family": "amorphous high-κ oxides", "design": {"base": "Al", "second": "La", "second_percent": 26, "third": "Si", "third_percent": 5, "fourth": null, "fourth_percent": 0, "nitrogen": 0}, "nominal_atomic_percent": {"Al": 27.33, "La": 10.3, "O": 60.4, "Si": 1.98}, "method": "One cell of this glass, which learned potentials quenched from the melt and DFT then relaxed. One cell's values scatter about the glass's. Springs kept the hot anions from pairing. So fast a quench leaves more disorder than a real glass has, and the composition may really crystallise or unmix. VASP then calculated the cells in r²SCAN+rVV10 at one k-point, without spin. A cell counts as relaxed if no force is over 0.15 eV/Å. A learned potential proposes how the ions follow a strain or a field, and directions in which it slides are pinned. That can leave one cell's modulus a fifth too high. The moduli are Voigt's averages, an upper bound. Neighbours are counted within 1.32 times the cation's usual distance to its three nearest anions, and their means are over the cations. The mean bond length averages each kind of bond's median. The formation energy is from the elements' crystals and molecules, whose runs had their own cutoff and k-meshes, with no correction. The electrons' responses are plain r²SCAN's. The spectrum is of independent electrons on a finer mesh, with the empty bands raised by HSE06's shift. Tauc's line is fitted where α is 30,000 to 200,000 per cm, and no gap is given where it ends well below the cells' lowest transitions. The index is at 633 nm, from ε∞ in a finite field, with that spectrum's dispersion.", "check_against_measurements": {"summary": "Against measurements on dense films and bulk glasses of oxides and oxynitrides, this method's mean error, and its root-mean-square error in a change, were: density 1% low and 5% (45 cases); Young's modulus 18% low and 21% (29 cases); index 1% high and 3% (34 cases); dielectric constant κ 3% low and 37% (76 cases); Tauc gap 13% low and 23% (31 cases, and 1 with no value). Over amorphous materials of all sorts, they were 1% high and 2% for 50 bond lengths, and 1% high and 13% for 53 coordination numbers. No formation energy or thermal conductivity was compared.", "properties": {"density": {"bar": "met", "least_change_taken_as_resolved": "12%"}, "Young's modulus": {"bar": "missed, with an error in a change of 21% (23% among films), against a bar of 11% and 64% for predicting no change", "least_change_taken_as_resolved": "26%"}, "refractive index": {"bar": "missed, with an error in a change of 4.1% among films, against a bar of 3.5% and 19% for predicting no change", "least_change_taken_as_resolved": "7%"}, "dielectric constant κ": {"bar": "missed, with an error in a change of 37% (45% among films), against a bar of 15% and 90% for predicting no change", "least_change_taken_as_resolved": "57%"}, "Tauc gap": {"bar": "missed, with an error in a change of 23%, against a bar of 9% and 39% for predicting no change", "least_change_taken_as_resolved": "26%"}, "mean bond length": {"bar": "missed, with an error in a change of 2.7% among films, against a bar of 2% and 22% for predicting no change", "least_change_taken_as_resolved": "4%"}, "mean coordination number": {"bar": "missed, with an error in a change of 13% (15% among films), against a bar of 10% and 69% for predicting no change", "least_change_taken_as_resolved": "17%"}}}, "atoms_in_the_cell": {"Al": 28, "La": 10, "O": 61, "Si": 2}, "density_g_per_cm3": 4.006, "youngs_modulus_gpa": 112.276, "mean_coordination": 5.15, "mean_bond_length_angstrom": 2.072, "formation_energy_ev_per_atom": -3.344, "bulk_modulus_gpa": 93.402, "shear_modulus_gpa": 43.195, "failures": [], "structure_from_the_learned_potential": {"cubic_cell_side_angstrom": 10.964, "positions_angstrom": {"Al": [[7.88, 10.446, 2.371], [0.902, 10.605, 6.523], [10.294, 1.484, 5.893], [10.426, 5.253, 4.982], [1.081, 7.271, 3.157], [5.011, 0.015, 1.206], [8.092, 9.296, 5.227], [2.131, 9.591, 3.945], [2.603, 2.444, 6.289], [3.999, 2.732, 1.446], [9.187, 4.488, 7.666], [3.25, 2.725, 9.351], [5.952, 10.143, 9.117], [6.479, 0.302, 6.881], [2.636, 1.073, 3.481], [10.951, 2.552, 3.294], [10.633, 10.362, 3.38], [8.239, 3.928, 3.214], [1.314, 4.826, 7.52], [5.59, 5.013, 2.006], [9.459, 1.875, 9.749], [7.806, 6.698, 3.219], [3.376, 0.148, 8.346], [5.434, 4.96, 9.825], [9.199, 10.063, 8.135], [10.578, 7.02, 8.824], [6.25, 1.968, 10.594], [9.071, 1.693, 1.355]], "La": [[2.038, 5.502, 10.884], [10.126, 8.851, 0.435], [2.418, 4.595, 3.928], [1.307, 0.956, 0.534], [8.966, 4.965, 0.034], [5.779, 1.416, 3.88], [3.378, 7.708, 7.913], [6.947, 6.974, 7.578], [6.377, 7.716, 0.476], [5.056, 8.538, 4.238]], "O": [[4.826, 5.405, 0.481], [7.475, 10.863, 8.28], [10.63, 4.784, 6.708], [1.612, 2.444, 2.666], [1.528, 5.899, 2.134], [3.548, 10.573, 4.3], [9.996, 0.131, 1.701], [3.841, 9.617, 9.423], [7.444, 7.826, 4.511], [3.081, 7.474, 10.432], [9.875, 0.246, 9.425], [1.624, 9.601, 0.111], [10.396, 1.143, 4.175], [7.243, 3.276, 4.478], [5.981, 6.532, 2.835], [5.768, 0.243, 10.516], [7.903, 9.449, 0.926], [6.701, 10.475, 5.328], [9.03, 2.577, 6.322], [5.035, 10.756, 7.696], [7.224, 4.377, 1.899], [4.407, 3.903, 2.715], [6.4, 1.99, 6.414], [4.222, 9.376, 0.978], [3.655, 1.031, 2.002], [10.42, 2.322, 0.207], [5.597, 2.038, 1.234], [2.217, 10.087, 7.467], [0.098, 8.624, 2.648], [2.681, 7.978, 3.642], [0.746, 9.757, 5.009], [5.027, 7.788, 6.33], [9.563, 3.15, 2.38], [8.897, 9.907, 3.782], [10.755, 6.502, 10.543], [1.202, 6.492, 8.144], [1.956, 3.939, 8.908], [7.563, 4.5, 6.874], [3.454, 1.922, 7.685], [9.153, 6.092, 8.388], [3.32, 2.215, 4.687], [1.431, 10.843, 2.88], [9.398, 3.409, 8.961], [8.86, 5.41, 4.041], [0.206, 3.802, 4.416], [8.424, 8.866, 6.873], [6.377, 8.472, 9.285], [7.041, 5.671, 10.031], [2.891, 1.03, 9.836], [5.229, 3.147, 9.665], [0.629, 6.442, 4.628], [10.096, 8.682, 8.942], [8.439, 6.878, 1.577], [4.744, 5.904, 8.535], [10.119, 10.924, 6.793], [2.924, 3.213, 0.198], [7.987, 2.062, 10.801], [7.79, 1.242, 2.519], [6.024, 10.369, 2.582], [2.364, 4.212, 6.256], [1.084, 1.484, 6.283]], "Si": [[3.102, 9.048, 10.785], [7.516, 3.095, 6.072]]}}, "structure_relaxed_by_dft": {"cubic_cell_side_angstrom": 10.961, "positions_angstrom": {"Al": [[7.887, 10.456, 2.379], [0.901, 10.599, 6.522], [10.292, 1.484, 5.891], [10.414, 5.254, 4.977], [1.089, 7.26, 3.153], [5.021, 0.024, 1.218], [8.094, 9.287, 5.228], [2.117, 9.584, 3.922], [2.603, 2.44, 6.282], [4.0, 2.732, 1.441], [9.188, 4.492, 7.669], [3.248, 2.724, 9.341], [5.93, 10.13, 9.12], [6.485, 0.302, 6.892], [2.63, 1.074, 3.473], [10.942, 2.554, 3.29], [10.629, 10.369, 3.39], [8.225, 3.919, 3.213], [1.309, 4.822, 7.514], [5.586, 5.016, 2.004], [9.455, 1.869, 9.744], [7.808, 6.704, 3.203], [3.374, 0.15, 8.341], [5.441, 4.948, 9.815], [9.201, 10.054, 8.144], [10.591, 7.017, 8.831], [6.247, 1.958, 10.584], [9.054, 1.703, 1.355]], "La": [[2.063, 5.497, 10.873], [10.112, 8.856, 0.443], [2.413, 4.581, 3.919], [1.3, 0.969, 0.524], [8.98, 4.95, 0.041], [5.763, 1.424, 3.892], [3.402, 7.71, 7.931], [6.951, 6.962, 7.562], [6.364, 7.709, 0.464], [5.055, 8.554, 4.218]], "O": [[4.825, 5.39, 0.472], [7.474, 10.84, 8.29], [10.626, 4.786, 6.704], [1.609, 2.449, 2.661], [1.543, 5.892, 2.126], [3.539, 10.569, 4.282], [9.97, 0.133, 1.708], [3.851, 9.628, 9.432], [7.442, 7.827, 4.496], [3.109, 7.477, 10.45], [9.873, 0.234, 9.444], [1.627, 9.606, 0.117], [10.394, 1.144, 4.172], [7.211, 3.299, 4.48], [5.982, 6.546, 2.813], [5.769, 0.234, 10.52], [7.878, 9.454, 0.934], [6.709, 10.475, 5.336], [9.023, 2.579, 6.297], [5.033, 10.761, 7.696], [7.219, 4.384, 1.895], [4.414, 3.896, 2.717], [6.401, 1.99, 6.432], [4.232, 9.381, 0.998], [3.652, 1.033, 1.999], [10.408, 2.337, 0.212], [5.594, 2.03, 1.228], [2.219, 10.079, 7.466], [0.126, 8.629, 2.651], [2.686, 7.964, 3.657], [0.737, 9.767, 4.997], [5.016, 7.762, 6.309], [9.555, 3.157, 2.377], [8.9, 9.907, 3.788], [10.772, 6.49, 10.546], [1.214, 6.491, 8.14], [1.951, 3.934, 8.899], [7.56, 4.504, 6.886], [3.453, 1.918, 7.679], [9.163, 6.092, 8.394], [3.32, 2.209, 4.682], [1.422, 10.849, 2.865], [9.399, 3.401, 8.954], [8.85, 5.411, 4.031], [0.193, 3.798, 4.418], [8.431, 8.849, 6.874], [6.344, 8.451, 9.263], [7.047, 5.657, 10.022], [2.891, 1.029, 9.832], [5.226, 3.138, 9.658], [0.627, 6.436, 4.618], [10.087, 8.673, 8.958], [8.445, 6.881, 1.555], [4.736, 5.885, 8.532], [10.115, 10.923, 6.8], [2.925, 3.212, 0.19], [7.982, 2.062, 10.799], [7.782, 1.26, 2.532], [6.03, 10.372, 2.604], [2.357, 4.209, 6.25], [1.084, 1.482, 6.285]], "Si": [[3.112, 9.054, 10.799], [7.506, 3.102, 6.071]]}}, "run_times": ["melt and quench on the learned potential PET-MAD-S 1.6 (with VASP's single points, to correct its pressure), 6 runs (101 atoms): 7,630 to 7,749 s each on 4 vCPUs (AMD EPYC).", "r²SCAN+rVV10 relaxation in VASP, 6 runs (101 atoms): 283 to 1,018 s each on 16 vCPUs (AMD EPYC, Intel Xeon).", "r²SCAN response to a field in VASP, 4 runs (101 atoms): 1,246 to 2,435 s each on 16 vCPUs (AMD EPYC, Intel Xeon).", "r²SCAN+rVV10 force constants in VASP, 4 runs (101 atoms): 632 to 1,059 s each on 16 vCPUs (AMD EPYC, Intel Xeon).", "r²SCAN+rVV10 elastic constants in VASP, 6 runs (101 atoms): 897 to 1,578 s each on 16 vCPUs (AMD EPYC, Intel Xeon).", "HSE06 levels in VASP, 4 runs (101 atoms): 150 to 358 s each on 16 vCPUs (AMD EPYC, Intel Xeon).", "r²SCAN optical spectrum in VASP, 4 runs (101 atoms): 541 to 839 s each on 16 vCPUs (AMD EPYC)."]}